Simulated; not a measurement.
{"formula": "AmVO4", "space_group": "Fddd", "property": "effective masses", "method": {"name": "r²SCAN without spin–orbit coupling or phonons, as the bare bands' conductivity masses, averaged over each edge's carriers at 300 K", "program": "The DFT code and BoltzTraP2 26.3.1"}, "notes": ["A carrier's mass is the harmonic mean over directions.", "The distance to the next band is the least at one k-point, among the states within 0.1 eV of the edge.", "The moments are held in their order, which a real crystal may have lost at 300 K. Another order, even of nearly the same energy, can halve or double a heavy mass.", "Values are capped at 50 mₑ. A heavier mass is only rough, and the interpolation's noise can make it far too light.", "In reality an actinide's 5f bands are much changed by spin–orbit coupling and by correlation, which are left out, so the figures for any edge that is made of them are only a rough guide.", "Coordinates of k are in the reciprocal axes of the conventional cell.", "The remaining notes are on the crystal's structure and ground state.", "Nearly all the compounds of Am from which the hull is built are copies of like elements' compounds, so a missing competing phase is likelier than usual.", "A partly filled 5f shell has several states in r²SCAN, and a calculation can end in one that is up to 0.1 eV per atom above the lowest, with another gap and another ranking of the magnetic orders. In our tests against measurement, r²SCAN bound trivalent americium too weakly, by about 0.8 eV for each Am atom, and tetravalent by 0.4. So it can make americium divalent where it really isn't.", "The ground state's moments on americium are the spins alone, without the orbital moments that spin–orbit coupling brings. In trivalent americium, the usual kind, the orbital moment cancels the spin, so americium may really have no moment.", "r²SCAN puts the filled 5f levels of americium too high and the empty ones too low, so the real gap may be much wider than r²SCAN's, as it was by 1.5 to 2 eV in our tests of three dioxides.", "With spin–orbit coupling a gap in r²SCAN is usually too narrow, so it needn't be nearer the real one than the gap without.", "r²SCAN can choose the wrong magnetic order, or give one to a crystal that really has none."], "caution": "Some of these results are doubtful; see the notes after them.", "structure": {"origin_choice": 2, "cell": {"a": 6.418, "b": 10.212, "c": 10.437}, "sites": [["Am", "8a", 0.125, 0.125, 0.125], ["V", "8b", 0.125, 0.125, 0.625], ["O", "32h", 0.0446, 0.2825, 0.9637]], "relaxed_in": "r²SCAN", "starting_structure": "a guess, made by putting other elements into another crystal's structure, with its cell estimated from like compounds, by learned potentials and a fit to DFT's volumes"}, "values": {"electron_mass_mₑ": 27, "electron_masses_by_direction_mₑ": {"along a": 22, "along b": 22, "along c": 45}, "electron_density_of_states_mass_mₑ": 21, "effective_density_of_conduction_states_at_300_K_per_cm3": 2.3e+21, "conduction_bottom_at": "near k = (0.34, 0, 0.01)", "distance_to_the_next_conduction_band_of_its_spin_eV": 0.69, "hole_mass_mₑ": 25, "hole_masses_by_direction_mₑ": {"along a": 13, "along c": 30, "along b": "over 50"}, "hole_density_of_states_mass_mₑ": 15, "effective_density_of_valence_states_at_300_K_per_cm3": 1.4e+21, "valence_top_at": "zone-boundary point k = (0, 0, 1)", "distance_to_the_next_valence_band_of_its_spin_eV": 0.05}, "ground_state": {"method": "r²SCAN", "program": "dft", "energy_above_hull_meV_per_atom": 0, "magnetic_order": "antiferromagnetic"}, "notes_on_the_results": {"notes": ["Holes, whose edge lies at the zone-boundary point k = (0, 0, 1): 12.7 mₑ along a, 30.0 along c and 110 along b, with a harmonic mean of 24.8. Their density-of-states mass, with all bands and valleys, is 14.9 mₑ. At the edge's own wavevector, the next band of its spin lies 0.10 eV lower. Among the states within 0.1 eV of the edge, that vertical distance falls to about 0.05 eV.", "HSE06 puts the conduction bottom at Γ, so the electrons' masses may differ from these.", "The gap of these bands, 0.63 eV, is well under HSE06's, 3.08, so their edges may be other states than the real ones, or have other shapes."], "on_the_method": {"known_error": "We have no test on magnets or on bands as narrow as its electrons' and holes', whose masses depend strongly on the functional, and whose real carriers often hop as small polarons."}}, "run_times": {"this_property": ["r²SCAN single point with band energies, 4 runs (12 atoms, 6×6×6 k-mesh, spin-polarised): from 27 s (bands at 40 k-points) to 85 s (bands at 320 k-points) on 16 vCPUs (Intel Xeon), summing to 3.9 min.", "r²SCAN single point with band energies (12 atoms, 6×6×6 k-mesh, bands at 1 k-point, spin-polarised): 44 s on 4 vCPUs (AMD EPYC).", "BoltzTraP2, band interpolation and Boltzmann transport (12 atoms, 8 bands, 64 irreducible k-points): 5 s on 4 vCPUs (AMD EPYC).", "Together these used 66 vCPU-minutes."]}}